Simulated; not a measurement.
{"formula": "EuYbSi4N7", "space_group": "P6_3mc", "property": "a calculation that gave no result", "of": {"calculation": "the Raman spectrum"}, "method": {"name": "the Raman spectrum, for the crystal as relaxed in r²SCAN", "program": "dft"}, "notes": ["The remaining notes are on the crystal's structure and ground state.", "r²SCAN can make the volume of a compound of divalent Eu 5% too small. r²SCAN binds trivalent Yb too weakly, by about 0.6 eV for each Yb atom beyond its usual error, and divalent YbCl₂ by 0.4, in our tests against measurement. It also puts Yb's filled 4f levels too high, which narrows the gap of a compound of divalent Yb or closes it.", "r²SCAN can give a metal moments that are too large, or that the real one lacks, and can choose the wrong order."], "caution": "The crystal's structure or ground state is in some doubt; see the notes after the results.", "structure": {"cell": {"a": 5.978, "c": 9.774}, "sites": [["Eu", "2b", "1/3", "2/3", 0], ["Yb", "2b", "1/3", "2/3", 0.3654], ["Si", "2a", 0, 0, 0.44], ["Si", "6c", 0.1735, 0.8265, 0.6742], ["N", "2a", 0, 0, 0.2497], ["N", "6c", 0.1534, 0.8466, 0.5008], ["N", "6c", 0.4897, 0.5103, 0.7257]], "relaxed_in": "r²SCAN", "starting_structure": "a measured one from the Crystallography Open Database"}, "ground_state": {"method": "r²SCAN", "program": "dft", "energy_above_hull_meV_per_atom": 0, "magnetic_order": "antiferromagnetic", "kind_of_order_is_decided_in_this_method": false}, "notes_on_the_results": {"notes": ["The electrons, or their response, did not reach self-consistency.", "The remaining notes are on the crystal's structure and ground state.", "The magnetic order is undecided, since the lowest states are too close to rank with confidence.", "Its orbitals stay ordered only under a strain of 1.5%, more than they cause, so that was kept, and its energy is a little above its minimum.", "A distortion to a lower symmetry shifts atoms by up to 0.01 Å, which is averaged out in the structure that is given.", "The ground state's Fermi level lies about 0.1 eV below a gap of about 1.8 eV, with 2 holes between them for every 26 atoms. r²SCAN puts europium's filled 4f states too high, which often closes a gap. In that functional the crystal's electrons nearly fill whole bands, so the real one may well be a semiconductor.", "A further run with spin–orbit coupling ended with markedly other moments than the ground state's, which may or may not be the coupling's doing."]}, "run_times": {"this_calculation": ["r²SCAN finite-difference Γ-point phonons with their ground state, with its SCF unconverged, 2 runs (26 atoms, 336 k-points, spin-polarised): 11 min to 1.7 h each on 16 vCPUs (Intel Xeon)."]}}